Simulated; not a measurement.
{"series": "exchange with a surface group, as the reaction changes (crystal: InSb; face: (110); cover of the other sites: none; other atom's group: H; at a surface In atom)", "what_changes": "the reaction", "about": "These values are gathered from the members' own records, and the series may have further members that aren't given here. A pair of members is compared in the methods that have both. The methods disagree on it if two put it in opposite orders, each by more than any stated margin, and it's otherwise too close to tell if one is within that margin. Signs are counted likewise. A percentage is null where the mean size is within the margin. Agreement between methods doesn't show that they're right.", "quantities": [{"quantity": "the barrier from the lowest earlier minimum on the surface to the saddle, in eV", "methods_and_checks": ["Plane-wave PAW DFT on slabs in the DFT code, with no zero-point terms. A learned potential proposed the structures, r²SCAN+rVV10 converged them, and any other method is a single point on those. This sort of step hasn't been checked against measurements. Where 17 of our saddles' energies from the gas were set against experiments, mostly for small molecules on silicon and metals, r²SCAN+rVV10 was off by 0.38 eV on average (70% of their mean size), and too low in 16. On the same structures the error was 0.30 eV (55%) in rev-vdW-DF2, 0.28 eV (51%) in RPBE. RPBE has no dispersion term, so can put a state that dispersion binds, as it does a large adsorbed molecule, far too high. The methods' agreement is therefore also counted without it."], "members": [{"member": "AsH₂C(CH₃)₃(g) + CH₃* → AsHC(CH₃)₃* + CH₄(g)", "r²SCAN+rVV10": 1.1, "HSE06-D3(BJ)": 1.17, "rev-vdW-DF2": 1.06, "RPBE": 1.18, "ωB97M-V": 1.39}, {"member": "AsH₃(g) + CH₃* → AsH₂* + CH₄(g)", "r²SCAN+rVV10": 0.96, "HSE06-D3(BJ)": 1.02, "rev-vdW-DF2": 0.95, "RPBE": 1.07, "ωB97M-V": 1.25}, {"member": "AsH₃(g) + Cl* → AsH₂* + HCl(g)", "note": "The path rises with no saddle."}, {"member": "H₂(g) + CH₃* → H* + CH₄(g)", "r²SCAN+rVV10": 1.33, "HSE06-D3(BJ)": 1.42, "rev-vdW-DF2": 1.32, "RPBE": 1.45, "ωB97M-V": 1.7}, {"member": "H₂(g) + Cl* → H* + HCl(g)", "r²SCAN+rVV10": 1.01, "HSE06-D3(BJ)": 0.96, "rev-vdW-DF2": 1.03, "RPBE": 1.07, "ωB97M-V": 0.93}, {"member": "PH₃(g) + CH₃* → PH₂* + CH₄(g)", "r²SCAN+rVV10": 1.09, "HSE06-D3(BJ)": 1.17, "rev-vdW-DF2": 1.07, "RPBE": 1.18, "ωB97M-V": 1.4}, {"member": "PH₃(g) + Cl* → PH₂* + HCl(g)", "note": "Its own record lists a doubt. It counts from the gas bound at another site. In its lowest product the fragment is on a neighbouring In atom, and the group's own site is bare, so the reaction energy includes any difference between those sites. Its saddle is very loose, or another motion's.", "r²SCAN+rVV10": 1.29, "HSE06-D3(BJ)": 1.28, "rev-vdW-DF2": 1.15, "RPBE": 1.16, "ωB97M-V": 1.36}], "agreement": {"margin": 0.03, "all methods but RPBE": {"on_each_member's_sign": {"agree": 6, "disagree": 0}, "on_each_pair's_order": {"agree": 10, "disagree": 2, "too_close_to_tell": 3}}, "all methods": {"on_each_member's_sign": {"agree": 6, "disagree": 0}, "on_each_pair's_order": {"agree": 10, "disagree": 2, "too_close_to_tell": 3}}, "HSE06-D3(BJ) against r²SCAN+rVV10": {"on_each_member's_sign": {"agree": 6, "disagree": 0}, "on_each_pair's_order": {"agree": 13, "disagree": 1, "too_close_to_tell": 1}, "mean_difference": 0.04, "mean_absolute_difference_as_percent_of_the_mean_size": 5.3, "mean_absolute_difference_in_changes_between_members_as_percent_of_their_mean_size": 36.3}, "rev-vdW-DF2 against r²SCAN+rVV10": {"on_each_member's_sign": {"agree": 6, "disagree": 0}, "on_each_pair's_order": {"agree": 13, "disagree": 0, "too_close_to_tell": 2}, "mean_difference": -0.0333, "mean_absolute_difference_as_percent_of_the_mean_size": 3.5, "mean_absolute_difference_in_changes_between_members_as_percent_of_their_mean_size": 33.3}, "ωB97M-V against r²SCAN+rVV10": {"on_each_member's_sign": {"agree": 6, "disagree": 0}, "on_each_pair's_order": {"agree": 11, "disagree": 2, "too_close_to_tell": 2}, "mean_difference": 0.208, "mean_absolute_difference_as_percent_of_the_mean_size": 20.8, "mean_absolute_difference_in_changes_between_members_as_percent_of_their_mean_size": 110.0}, "RPBE against r²SCAN+rVV10": {"on_each_member's_sign": {"agree": 6, "disagree": 0}, "on_each_pair's_order": {"agree": 11, "disagree": 0, "too_close_to_tell": 4}, "mean_difference": 0.055, "mean_absolute_difference_as_percent_of_the_mean_size": 8.7, "mean_absolute_difference_in_changes_between_members_as_percent_of_their_mean_size": 52.2}}}, {"quantity": "the largest rise on the whole way from the reactants to the products, any desorption included, in eV", "methods_and_checks": ["Plane-wave PAW DFT on slabs in the DFT code, with no zero-point terms. A learned potential proposed the structures, r²SCAN+rVV10 converged them, and any other method is a single point on those. This sort of step hasn't been checked against measurements. Where 17 of our saddles' energies from the gas were set against experiments, mostly for small molecules on silicon and metals, r²SCAN+rVV10 was off by 0.38 eV on average (70% of their mean size), and too low in 16. On the same structures the error was 0.30 eV (55%) in rev-vdW-DF2, 0.28 eV (51%) in RPBE. RPBE has no dispersion term, so can put a state that dispersion binds, as it does a large adsorbed molecule, far too high. The methods' agreement is therefore also counted without it."], "members": [{"member": "AsH₂C(CH₃)₃(g) + CH₃* → AsHC(CH₃)₃* + CH₄(g)", "r²SCAN+rVV10": 1.1, "HSE06-D3(BJ)": 1.17, "rev-vdW-DF2": 1.06, "RPBE": 1.18, "ωB97M-V": 1.39}, {"member": "AsH₃(g) + CH₃* → AsH₂* + CH₄(g)", "r²SCAN+rVV10": 0.96, "HSE06-D3(BJ)": 1.02, "rev-vdW-DF2": 0.95, "RPBE": 1.07, "ωB97M-V": 1.25}, {"member": "AsH₃(g) + Cl* → AsH₂* + HCl(g)", "note": "No saddle was found.", "r²SCAN+rVV10": 1.24, "HSE06-D3(BJ)": 1.27, "rev-vdW-DF2": 1.04, "RPBE": 0.67, "ωB97M-V": 1.28}, {"member": "H₂(g) + CH₃* → H* + CH₄(g)", "r²SCAN+rVV10": 1.33, "HSE06-D3(BJ)": 1.42, "rev-vdW-DF2": 1.32, "RPBE": 1.49, "ωB97M-V": 1.7}, {"member": "H₂(g) + Cl* → H* + HCl(g)", "r²SCAN+rVV10": 1.4, "HSE06-D3(BJ)": 1.4, "rev-vdW-DF2": 1.35, "RPBE": 1.09, "ωB97M-V": 1.35}, {"member": "PH₃(g) + CH₃* → PH₂* + CH₄(g)", "r²SCAN+rVV10": 1.09, "HSE06-D3(BJ)": 1.17, "rev-vdW-DF2": 1.07, "RPBE": 1.18, "ωB97M-V": 1.4}, {"member": "PH₃(g) + Cl* → PH₂* + HCl(g)", "note": "Its own record lists a doubt. It counts from the gas bound at another site. In its lowest product the fragment is on a neighbouring In atom, and the group's own site is bare, so the reaction energy includes any difference between those sites.", "r²SCAN+rVV10": 1.83, "HSE06-D3(BJ)": 1.88, "rev-vdW-DF2": 1.59, "RPBE": 1.21, "ωB97M-V": 1.9}], "agreement": {"margin": 0.03, "all methods but RPBE": {"on_each_member's_sign": {"agree": 7, "disagree": 0}, "on_each_pair's_order": {"agree": 14, "disagree": 5, "too_close_to_tell": 2}}, "all methods": {"on_each_member's_sign": {"agree": 7, "disagree": 0}, "on_each_pair's_order": {"agree": 10, "disagree": 7, "too_close_to_tell": 4}}, "HSE06-D3(BJ) against r²SCAN+rVV10": {"on_each_member's_sign": {"agree": 7, "disagree": 0}, "on_each_pair's_order": {"agree": 19, "disagree": 0, "too_close_to_tell": 2}, "mean_difference": 0.0543, "mean_absolute_difference_as_percent_of_the_mean_size": 4.2, "mean_absolute_difference_in_changes_between_members_as_percent_of_their_mean_size": 11.3}, "rev-vdW-DF2 against r²SCAN+rVV10": {"on_each_member's_sign": {"agree": 7, "disagree": 0}, "on_each_pair's_order": {"agree": 17, "disagree": 0, "too_close_to_tell": 4}, "mean_difference": -0.0814, "mean_absolute_difference_as_percent_of_the_mean_size": 6.4, "mean_absolute_difference_in_changes_between_members_as_percent_of_their_mean_size": 31.8}, "ωB97M-V against r²SCAN+rVV10": {"on_each_member's_sign": {"agree": 7, "disagree": 0}, "on_each_pair's_order": {"agree": 14, "disagree": 5, "too_close_to_tell": 2}, "mean_difference": 0.189, "mean_absolute_difference_as_percent_of_the_mean_size": 15.9, "mean_absolute_difference_in_changes_between_members_as_percent_of_their_mean_size": 58.4}, "RPBE against r²SCAN+rVV10": {"on_each_member's_sign": {"agree": 7, "disagree": 0}, "on_each_pair's_order": {"agree": 10, "disagree": 7, "too_close_to_tell": 4}, "mean_difference": -0.151, "mean_absolute_difference_as_percent_of_the_mean_size": 21.7, "mean_absolute_difference_in_changes_between_members_as_percent_of_their_mean_size": 118.5}}}, {"quantity": "the saddle's energy from the gas, in eV", "methods_and_checks": ["Plane-wave PAW DFT on slabs in the DFT code, with no zero-point terms. A learned potential proposed the structures, r²SCAN+rVV10 converged them, and any other method is a single point on those. This sort of step hasn't been checked against measurements. Where 17 of our saddles' energies from the gas were set against experiments, mostly for small molecules on silicon and metals, r²SCAN+rVV10 was off by 0.38 eV on average (70% of their mean size), and too low in 16. On the same structures the error was 0.30 eV (55%) in rev-vdW-DF2, 0.28 eV (51%) in RPBE. RPBE has no dispersion term, so can put a state that dispersion binds, as it does a large adsorbed molecule, far too high. The methods' agreement is therefore also counted without it."], "members": [{"member": "AsH₂C(CH₃)₃(g) + CH₃* → AsHC(CH₃)₃* + CH₄(g)", "r²SCAN+rVV10": 0.17, "HSE06-D3(BJ)": -0.01, "rev-vdW-DF2": 0.31, "RPBE": 1.15, "ωB97M-V": 0.38}, {"member": "AsH₃(g) + CH₃* → AsH₂* + CH₄(g)", "r²SCAN+rVV10": 0.38, "HSE06-D3(BJ)": 0.27, "rev-vdW-DF2": 0.5, "RPBE": 1.06, "ωB97M-V": 0.62}, {"member": "AsH₃(g) + Cl* → AsH₂* + HCl(g)", "note": "The path rises with no saddle."}, {"member": "H₂(g) + CH₃* → H* + CH₄(g)", "r²SCAN+rVV10": 1.25, "HSE06-D3(BJ)": 1.31, "rev-vdW-DF2": 1.26, "RPBE": 1.49, "ωB97M-V": 1.59}, {"member": "H₂(g) + Cl* → H* + HCl(g)", "r²SCAN+rVV10": 0.92, "HSE06-D3(BJ)": 0.84, "rev-vdW-DF2": 0.96, "RPBE": 1.09, "ωB97M-V": 0.81}, {"member": "PH₃(g) + CH₃* → PH₂* + CH₄(g)", "r²SCAN+rVV10": 0.41, "HSE06-D3(BJ)": 0.34, "rev-vdW-DF2": 0.51, "RPBE": 1.05, "ωB97M-V": 0.7}, {"member": "PH₃(g) + Cl* → PH₂* + HCl(g)", "note": "Its own record lists a doubt. In its lowest product the fragment is on a neighbouring In atom, and the group's own site is bare, so the reaction energy includes any difference between those sites. Its saddle is very loose, or another motion's.", "r²SCAN+rVV10": 0.45, "HSE06-D3(BJ)": 0.3, "rev-vdW-DF2": 0.47, "RPBE": 0.92, "ωB97M-V": 0.49}], "agreement": {"margin": 0.03, "all methods but RPBE": {"on_each_member's_sign": {"agree": 5, "disagree": 0, "too_close_to_tell": 1}, "on_each_pair's_order": {"agree": 12, "disagree": 2, "too_close_to_tell": 1}}, "all methods": {"on_each_member's_sign": {"agree": 5, "disagree": 0, "too_close_to_tell": 1}, "on_each_pair's_order": {"agree": 7, "disagree": 6, "too_close_to_tell": 2}}, "HSE06-D3(BJ) against r²SCAN+rVV10": {"on_each_member's_sign": {"agree": 5, "disagree": 0, "too_close_to_tell": 1}, "on_each_pair's_order": {"agree": 12, "disagree": 1, "too_close_to_tell": 2}, "mean_difference": -0.0883, "mean_absolute_difference_as_percent_of_the_mean_size": 18.2, "mean_absolute_difference_in_changes_between_members_as_percent_of_their_mean_size": 20.8}, "rev-vdW-DF2 against r²SCAN+rVV10": {"on_each_member's_sign": {"agree": 6, "disagree": 0}, "on_each_pair's_order": {"agree": 12, "disagree": 1, "too_close_to_tell": 2}, "mean_difference": 0.0717, "mean_absolute_difference_as_percent_of_the_mean_size": 12.0, "mean_absolute_difference_in_changes_between_members_as_percent_of_their_mean_size": 14.3}, "ωB97M-V against r²SCAN+rVV10": {"on_each_member's_sign": {"agree": 6, "disagree": 0}, "on_each_pair's_order": {"agree": 12, "disagree": 2, "too_close_to_tell": 1}, "mean_difference": 0.168, "mean_absolute_difference_as_percent_of_the_mean_size": 34.4, "mean_absolute_difference_in_changes_between_members_as_percent_of_their_mean_size": 42.9}, "RPBE against r²SCAN+rVV10": {"on_each_member's_sign": {"agree": 6, "disagree": 0}, "on_each_pair's_order": {"agree": 7, "disagree": 6, "too_close_to_tell": 2}, "mean_difference": 0.53, "mean_absolute_difference_as_percent_of_the_mean_size": 88.8, "mean_absolute_difference_in_changes_between_members_as_percent_of_their_mean_size": 78.5}}}, {"quantity": "the adsorption energy, in eV", "methods_and_checks": ["Plane-wave PAW DFT on slabs in the DFT code, with no zero-point terms. A learned potential proposed the structures, r²SCAN+rVV10 converged them, and any other method is a single point on those. This sort of step hasn't been checked against measurements. Where 17 of our saddles' energies from the gas were set against experiments, mostly for small molecules on silicon and metals, r²SCAN+rVV10 was off by 0.38 eV on average (70% of their mean size), and too low in 16. On the same structures the error was 0.30 eV (55%) in rev-vdW-DF2, 0.28 eV (51%) in RPBE. RPBE has no dispersion term, so can put a state that dispersion binds, as it does a large adsorbed molecule, far too high. The methods' agreement is therefore also counted without it."], "members": [{"member": "AsH₂C(CH₃)₃(g) + CH₃* → AsHC(CH₃)₃* + CH₄(g)", "r²SCAN+rVV10": -0.92, "HSE06-D3(BJ)": -1.18, "rev-vdW-DF2": -0.75, "RPBE": -0.03, "ωB97M-V": -1.01}, {"member": "AsH₃(g) + CH₃* → AsH₂* + CH₄(g)", "r²SCAN+rVV10": -0.58, "HSE06-D3(BJ)": -0.76, "rev-vdW-DF2": -0.45, "RPBE": -0.01, "ωB97M-V": -0.63}, {"member": "AsH₃(g) + Cl* → AsH₂* + HCl(g)", "r²SCAN+rVV10": -0.71, "HSE06-D3(BJ)": -0.89, "rev-vdW-DF2": -0.55, "RPBE": -0.11, "ωB97M-V": -0.77}, {"member": "H₂(g) + CH₃* → H* + CH₄(g)", "r²SCAN+rVV10": -0.08, "HSE06-D3(BJ)": -0.11, "rev-vdW-DF2": -0.06, "RPBE": 0.04, "ωB97M-V": -0.11}, {"member": "H₂(g) + Cl* → H* + HCl(g)", "r²SCAN+rVV10": -0.09, "HSE06-D3(BJ)": -0.12, "rev-vdW-DF2": -0.07, "RPBE": 0.02, "ωB97M-V": -0.13}, {"member": "PH₃(g) + CH₃* → PH₂* + CH₄(g)", "r²SCAN+rVV10": -0.69, "HSE06-D3(BJ)": -0.83, "rev-vdW-DF2": -0.56, "RPBE": -0.12, "ωB97M-V": -0.7}, {"member": "PH₃(g) + Cl* → PH₂* + HCl(g)", "note": "Its own record lists a doubt. In its lowest product the fragment is on a neighbouring In atom, and the group's own site is bare, so the reaction energy includes any difference between those sites.", "r²SCAN+rVV10": -0.84, "HSE06-D3(BJ)": -0.98, "rev-vdW-DF2": -0.68, "RPBE": -0.24, "ωB97M-V": -0.86}], "agreement": {"margin": 0.03, "all methods but RPBE": {"on_each_member's_sign": {"agree": 7, "disagree": 0}, "on_each_pair's_order": {"agree": 19, "disagree": 0, "too_close_to_tell": 2}}, "all methods": {"on_each_member's_sign": {"agree": 3, "disagree": 1, "too_close_to_tell": 3}, "on_each_pair's_order": {"agree": 14, "disagree": 3, "too_close_to_tell": 4}}, "HSE06-D3(BJ) against r²SCAN+rVV10": {"on_each_member's_sign": {"agree": 7, "disagree": 0}, "on_each_pair's_order": {"agree": 19, "disagree": 0, "too_close_to_tell": 2}, "mean_difference": -0.137, "mean_absolute_difference_as_percent_of_the_mean_size": 24.6, "mean_absolute_difference_in_changes_between_members_as_percent_of_their_mean_size": 24.8}, "rev-vdW-DF2 against r²SCAN+rVV10": {"on_each_member's_sign": {"agree": 7, "disagree": 0}, "on_each_pair's_order": {"agree": 19, "disagree": 0, "too_close_to_tell": 2}, "mean_difference": 0.113, "mean_absolute_difference_as_percent_of_the_mean_size": 20.2, "mean_absolute_difference_in_changes_between_members_as_percent_of_their_mean_size": 18.3}, "ωB97M-V against r²SCAN+rVV10": {"on_each_member's_sign": {"agree": 7, "disagree": 0}, "on_each_pair's_order": {"agree": 19, "disagree": 0, "too_close_to_tell": 2}, "mean_difference": -0.0429, "mean_absolute_difference_as_percent_of_the_mean_size": 7.7, "mean_absolute_difference_in_changes_between_members_as_percent_of_their_mean_size": 8.2}, "RPBE against r²SCAN+rVV10": {"on_each_member's_sign": {"agree": 3, "disagree": 1, "too_close_to_tell": 3}, "on_each_pair's_order": {"agree": 14, "disagree": 3, "too_close_to_tell": 4}, "mean_difference": 0.494, "mean_absolute_difference_as_percent_of_the_mean_size": 88.5, "mean_absolute_difference_in_changes_between_members_as_percent_of_their_mean_size": 80.2}}}, {"quantity": "the reaction energy, in eV", "methods_and_checks": ["Plane-wave PAW DFT on slabs in the DFT code, with no zero-point terms. A learned potential proposed the structures, r²SCAN+rVV10 converged them, and any other method is a single point on those. This sort of step hasn't been checked against measurements. Where 17 of our saddles' energies from the gas were set against experiments, mostly for small molecules on silicon and metals, r²SCAN+rVV10 was off by 0.38 eV on average (70% of their mean size), and too low in 16. On the same structures the error was 0.30 eV (55%) in rev-vdW-DF2, 0.28 eV (51%) in RPBE. RPBE has no dispersion term, so can put a state that dispersion binds, as it does a large adsorbed molecule, far too high. The methods' agreement is therefore also counted without it."], "members": [{"member": "AsH₂C(CH₃)₃(g) + CH₃* → AsHC(CH₃)₃* + CH₄(g)", "r²SCAN+rVV10": -1.27, "HSE06-D3(BJ)": -1.45, "rev-vdW-DF2": -1.24, "RPBE": -0.86, "ωB97M-V": -1.23}, {"member": "AsH₃(g) + CH₃* → AsH₂* + CH₄(g)", "r²SCAN+rVV10": -1.17, "HSE06-D3(BJ)": -1.27, "rev-vdW-DF2": -1.14, "RPBE": -1.07, "ωB97M-V": -1.11}, {"member": "AsH₃(g) + Cl* → AsH₂* + HCl(g)", "r²SCAN+rVV10": 0.54, "HSE06-D3(BJ)": 0.38, "rev-vdW-DF2": 0.5, "RPBE": 0.56, "ωB97M-V": 0.52}, {"member": "H₂(g) + CH₃* → H* + CH₄(g)", "r²SCAN+rVV10": -0.39, "HSE06-D3(BJ)": -0.38, "rev-vdW-DF2": -0.35, "RPBE": -0.53, "ωB97M-V": -0.4}, {"member": "H₂(g) + Cl* → H* + HCl(g)", "r²SCAN+rVV10": 1.31, "HSE06-D3(BJ)": 1.28, "rev-vdW-DF2": 1.27, "RPBE": 1.08, "ωB97M-V": 1.23}, {"member": "PH₃(g) + CH₃* → PH₂* + CH₄(g)", "r²SCAN+rVV10": -0.93, "HSE06-D3(BJ)": -1.0, "rev-vdW-DF2": -0.9, "RPBE": -0.85, "ωB97M-V": -0.87}, {"member": "PH₃(g) + Cl* → PH₂* + HCl(g)", "note": "Its own record lists a doubt. In its lowest product the fragment is on a neighbouring In atom, and the group's own site is bare, so the reaction energy includes any difference between those sites.", "r²SCAN+rVV10": 0.77, "HSE06-D3(BJ)": 0.65, "rev-vdW-DF2": 0.72, "RPBE": 0.76, "ωB97M-V": 0.76}], "agreement": {"margin": 0.03, "all methods but RPBE": {"on_each_member's_sign": {"agree": 7, "disagree": 0}, "on_each_pair's_order": {"agree": 21, "disagree": 0}}, "all methods": {"on_each_member's_sign": {"agree": 7, "disagree": 0}, "on_each_pair's_order": {"agree": 19, "disagree": 1, "too_close_to_tell": 1}}, "HSE06-D3(BJ) against r²SCAN+rVV10": {"on_each_member's_sign": {"agree": 7, "disagree": 0}, "on_each_pair's_order": {"agree": 21, "disagree": 0}, "mean_difference": -0.0929, "mean_absolute_difference_as_percent_of_the_mean_size": 10.5, "mean_absolute_difference_in_changes_between_members_as_percent_of_their_mean_size": 6.7}, "rev-vdW-DF2 against r²SCAN+rVV10": {"on_each_member's_sign": {"agree": 7, "disagree": 0}, "on_each_pair's_order": {"agree": 21, "disagree": 0}, "mean_difference": 0.0, "mean_absolute_difference_as_percent_of_the_mean_size": 4.1, "mean_absolute_difference_in_changes_between_members_as_percent_of_their_mean_size": 3.7}, "ωB97M-V against r²SCAN+rVV10": {"on_each_member's_sign": {"agree": 7, "disagree": 0}, "on_each_pair's_order": {"agree": 21, "disagree": 0}, "mean_difference": 0.00571, "mean_absolute_difference_as_percent_of_the_mean_size": 4.4, "mean_absolute_difference_in_changes_between_members_as_percent_of_their_mean_size": 4.8}, "RPBE against r²SCAN+rVV10": {"on_each_member's_sign": {"agree": 7, "disagree": 0}, "on_each_pair's_order": {"agree": 19, "disagree": 1, "too_close_to_tell": 1}, "mean_difference": 0.0329, "mean_absolute_difference_as_percent_of_the_mean_size": 15.5, "mean_absolute_difference_in_changes_between_members_as_percent_of_their_mean_size": 19.0}}}]}